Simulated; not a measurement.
{"formula": "SnO", "space_group": "P4/nmm", "property": "relaxed structure and ground state", "method": {"name": "PBE+D3", "program": "dft", "in_general": "The crystal is relaxed with density functional theory in a plane-wave PAW code, using PBE+D3, with spin. That is PBE, a GGA functional, with the D3(BJ) correction for dispersion forces. DFT starts from a learned potential's guess (PET-MAD or PET-OMat) where that lies near the starting structure, and from the starting structure too where the guess goes far. A few collinear magnetic orders are tried wherever a moment survives, and the relaxation keeps the starting symmetry unless such an order lowers it. All this is at 0 K, for perfectly ordered crystals, without zero-point energy, spin–orbit coupling or a Hubbard U."}, "values": {"volume_Å3_per_atom": 17.52, "density_g_per_cm3": 6.38, "formation_energy_eV_per_atom": -1.316, "band_gap_eV": 0.0, "magnetic_order": "none"}, "structure": {"origin_choice": 2, "cell": {"a": 3.837, "c": 4.76}, "sites": [["Sn", "2c", 0.25, 0.25, 0.2432], ["O", "2a", 0.75, 0.25, 0]], "relaxed_in": "PBE+D3", "starting_structure": "a measured one from the Crystallography Open Database", "before_relaxation": {"space_group": "P4/nmm", "origin_choice": 2, "cell": {"a": 3.799, "c": 4.841}, "sites": [["Sn", "2c", 0.25, 0.25, 0.2369], ["O", "2a", 0.75, 0.25, 0]]}}, "measured": ["Measured at an unlisted temperature: a = 3.799 Å and c = 4.841 Å (Izumi, Journal of Solid State Chemistry, 1981; COD 1100021). The relaxed volume is 0.3% larger. In the measured cell, the relaxed fractional coordinates put every atom within 0.03 Å of its measured place."], "notes_on_the_results": {"notes": ["Relaxed SnO: space group P4/nmm, 4 atoms in the primitive cell, 17.52 Å³ per atom, 6.38 g/cm³", "Neighbours: Sn has 4 O at 2.24 Å [SnO₄, all to one side, with angles of 75 and 118°]. O has 4 Sn at 2.24 Å. The shortest Sn–Sn distance is 3.57 Å.", "The strongest bonds, judged by their lengths, form layers, and the shortest contact between those is Sn–Sn at 3.65 Å.", "Formation energy: −1.316 eV per atom, from white Sn (space group I4_1/amd; PBE+D3 puts this form 49 meV per atom lower than grey Sn) and O₂ molecules.", "Magnetism: no moments survive from a start with parallel spins.", "Band gap (PBE+D3): none, or under 0.05 eV, as the valence and conduction bands touch or nearly do. The density of states at the Fermi level, averaged over about 0.1 eV, is 0.03 per eV per atom."]}, "run_times": {"this_calculation": ["PBE+D3 single point, 3 runs (4 atoms): from 3 s (256 k-points, light settings) to 5 s (108 k-points, spin-polarised) on 4 vCPUs (AMD EPYC), summing to 12 s.", "PBE+D3 relaxation, 3 runs (4 atoms): from 7 s (256 k-points, 8 steps) to 12 s (2,880 k-points, 6 steps) on 4 vCPUs (AMD EPYC), summing to 26 s.", "PBE+D3 single point with band energies, 3 runs (4 atoms, 600 k-points): from 4 s (bands at 16 k-points) to 14 s (bands at 899 k-points) on 4 vCPUs (AMD EPYC), summing to 23 s.", "s-dftd3, D3 dispersion energies at several volumes (4 atoms): 2 s on 4 vCPUs (AMD EPYC).", "Together these used 4.2 vCPU-minutes."]}}